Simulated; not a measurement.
{"formula": "Sr2FePtO6", "space_group": "C2/m", "property": "magnetic ground state among collinear orders", "method": {"name": "r²SCAN+U (U = 2.5 eV on Fe)", "program": "dft", "known_error": "On oxides and halides with a U in our tests, it told rightly whether a magnet has a net moment or is an antiferromagnet in 158 of 184, missed measured ordered moments by 0.3 μB on average, and gave an order to 10 of 11 that really have none. Its competing phases and elements may have used any of our builds. Put on one zero, their energies agreed within 0.13 meV per atom in nine of ten, but about one magnetic run in fifty ended in another state."}, "notes": ["The moments are spins alone, and a site's is that within a sphere whose radius is about 0.4 of its atom's shortest bond.", "A label such as O2 counts that element's sites, in the structure's order.", "The values with spin–orbit coupling rest on a further run, with no atom moved and the spins started along c. All the others leave it out.", "Moments that are too large can reverse the polarisation's sign, as they do in iron.", "The magnetic orders were compared without spin–orbit coupling, which is strong on Pt, and can change which is lowest."], "caution": "Some of these results are doubtful; see the notes after them.", "values": {"magnetic_order": "ferrimagnetic", "kind_of_order_is_decided_in_this_method": true, "net_moment_μB_per_formula_unit": 0.99, "magnetisation_T": 0.094, "site_moments_μB": {"Fe": [3.89, -3.89], "Pt": 0.31, "O2": [0.16, 0.03], "O1": [0.16, 0.02]}, "spin_polarisation_at_fermi_level_percent": -72, "with_spin_orbit": {"sizes_of_spin_moments_μB": {"Fe": 3.9, "Pt": 0.03, "O": 0.07}, "net_spin_moment_μB_per_formula_unit": 0.09}, "without_it_on_the_same_k_points": {"sizes_of_spin_moments_μB": {"Fe": 3.9, "Pt": 0.31, "O": {"from": 0.02, "to": 0.16}}, "net_spin_moment_μB_per_formula_unit": 0.99}, "list_of_orders": [{"order": "the ground state's order (spins opposed in half of the Fe–Pt pairs at 3.94 Å, all of the Fe–Fe pairs at 5.54 Å and none at 5.59 Å)", "energy_meV_per_magnetic_atom": -2.9}, {"order": "parallel spins (0.4 μB on Pt)", "energy_meV_per_magnetic_atom": 0}, {"order": "spins opposed in 1/3 of the Fe–Fe pairs at 5.54 Å and 2/3 at 5.59 Å (0.1 μB on Pt)", "energy_meV_per_magnetic_atom": 1.2}]}, "structure": {"cell": {"a": 9.63, "b": 5.547, "c": 5.613, "beta": 125.58}, "sites": [["Sr", "4i", 0.2499, 0, 0.7477], ["Fe", "2a", 0, 0, 0], ["Pt", "2d", 0, 0.5, 0.5], ["O", "4i", 0.2502, 0, 0.1976], ["O", "8j", 0.0278, 0.2503, 0.2788]], "relaxed_in": "r²SCAN+U (U = 2.5 eV on Fe)", "starting_structure": "a calculated one, made by putting other elements into a structure from the Materials Project or the Crystallography Open Database and relaxing it with the learned potential PET-OMat"}, "ground_state": {"method": "r²SCAN+U", "program": "dft", "energy_above_hull_meV_per_atom": 0}, "notes_on_the_results": {"notes": ["By their coarse meshes of k-points, the list's energies can be several meV off.", "The polarisation is averaged over about 0.1 eV, and is negative since it favours the minority spin.", "The crystal's relaxation began in space group R-3 with 10 atoms in the primitive cell, and didn't keep that symmetry.", "Spins are opposed in half of the Fe–Pt pairs at 3.92 Å and in half at 3.95 Å. The pairs that O bridges at over 140° are Fe–O–Pt at 3.92 Å (162 to 164°) and 3.95 Å (167 to 168°), half opposed.", "This is the lowest state found from 13 collinear starts. The list's distances and energies, per Fe or Pt atom, are from rougher runs with fewer k-points, on the structure relaxed from parallel spins. With the two compared states relaxed and with the full k-points, this state lies 5.5 meV per Fe or Pt atom below parallel spins. The list leaves out further states, from +1.5 up.", "The electrons with a U may settle in several states, and this is the lowest that a search found in this cell.", "The ground state's Fermi level lies about 0.4 eV below a gap of about 1.2 eV, with 2 holes between them for every 20 atoms. The majority spin has a gap of 1.60 eV, with the Fermi level within 0.05 eV of its lower edge.", "The crystal comes out as a metal with its U, which suits insulators: a U favours moments, and an order of charges or orbitals that would open a gap can be missed."]}}